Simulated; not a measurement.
{"formula": "C5H7N3OS", "space_group": "P-1", "property": "refractive index and optical absorption", "method": {"name": "r²SCAN+rVV10 by independent particles, moved to HSE06's gap, without excitons, local fields, phonons or spin–orbit coupling", "program": "dft", "known_error": "In our tests on three crystals of molecules or rare-gas atoms the refractive index was 6 to 9% too high, partly because their relaxed cells are denser than the measured ones."}, "notes": ["Local fields, which are strong in a molecule or a molecular ion, would lower the index most along its bonds, and can halve the birefringence, though they hardly changed a carbonate's.", "The onsets rest on HSE06's gap, which is too narrow in such crystals, and leave out excitons, which lower a real edge and so take back much of that error, or reverse it. In our two tests, that gap lay 0.3 and 0.4 eV above the measured edge of absorption.", "Coordinates of k are in the reciprocal axes of the conventional cell.", "The remaining notes are on the crystal's structure and ground state.", "In a crystal of molecules, the gap in r²SCAN+rVV10 was typically 35 to 45% narrower than by G₀W₀ in our tests."], "caution": "The crystal's structure or ground state is in some doubt; see the notes after the results.", "structure": {"cell": {"a": 5.108, "b": 7.947, "c": 8.671, "alpha": 98.43, "beta": 99.01, "gamma": 107.09}, "sites": [["C", "2i", 0.0119, 0.4543, 0.2733], ["C", "2i", 0.0961, 0.1886, 0.3764], ["C", "2i", 0.2223, 0.2514, 0.1346], ["C", "2i", 0.2895, 0.0768, 0.3553], ["C", "2i", 0.3215, 0.2761, 0.8905], ["H", "2i", 0.122, 0.8985, 0.6465], ["H", "2i", 0.0385, 0.5204, 0.8464], ["H", "2i", 0.1975, 0.94, 0.371], ["H", "2i", 0.1764, 0.5871, 0.6783], ["H", "2i", 0.1524, 0.2712, 0.4962], ["H", "2i", 0.3481, 0.6634, 0.3251], ["H", "2i", 0.4943, 0.1399, 0.4346], ["O", "2i", 0.2006, 0.6066, 0.3802], ["N", "2i", 0.1221, 0.3039, 0.2593], ["N", "2i", 0.2303, 0.3325, 0.0124], ["N", "2i", 0.3926, 0.2346, 0.7726], ["S", "2i", 0.3366, 0.0668, 0.1505]], "relaxed_in": "r²SCAN+rVV10", "starting_structure": "a measured one from the Crystallography Open Database"}, "values": {"refractive_index_at_long_wavelengths": 1.78, "electronic_permittivity": 3.16, "refractive_index_at_589_nm": 1.82, "refractive_index_at_589_nm_by_polarisation": {"at 42° from a": 1.58, "at 16° from b": 1.77, "at 22° from c": 2.07}, "birefringence_at_long_wavelengths": 0.441, "birefringence_at_589_nm": 0.49, "abbe_number": 28, "onset_of_direct_absorption_at_1_per_μm_eV": 5.09, "onset_above_band_gap_eV": 0.04, "onset_of_direct_absorption_at_10_per_μm_eV": 5.13, "direct_absorption_at_589_nm_per_μm": 0, "efficiency_of_an_ideal_solar_cell_0.5_μm_thick_by_direct_absorption_percent": 0.0}, "ground_state": {"method": "r²SCAN+rVV10", "program": "dft", "energy_above_hull_meV_per_atom": 234, "magnetic_order": "none"}, "notes_on_the_results": {"notes": ["Every transition is moved up by 0.94 eV, which makes the least direct gap 5.09 eV, as in HSE06. The band gap in HSE06 is 5.05 eV, and without phonons nothing is absorbed between the two.", "The transition across r²SCAN+rVV10's least direct gap, at a point near k = (0.27, 0.02, −0.47), is weak: its Kane energy 2|p|²/m is 0.84 eV, as a mean over polarisations. The first transition at that point whose mean Kane energy is 1 eV or more lies 0.38 eV higher. But absorption is strong just above that gap, so the transition across the least direct gap doesn't describe the edge.", "Some polarisation reaches 1 per μm at 5.09 eV, and at 5.25 eV all of them do, a spread of 0.16 eV. The first polarisation lies at 43° from c and the last at 49° from a, 86° apart.", "Up to 12 eV, the mean ε₂, smoothed by 0.1 eV, has peaks of 6.3 at 5.6 eV, 1.1 at 6.8 eV, 3.8 at 8.2 eV and 3.4 at 9.0 eV.", "The remaining notes are on the crystal's structure and ground state.", "Its volume ends 8% smaller and its cell's a ends 8% shorter than in the measured structure from which it began. The calculation leaves out thermal and zero-point expansion."]}, "run_times": {"this_property": ["HSE06 single point with band energies (34 atoms, 16 k-points, bands at 6 k-points): 19 s on 16 vCPUs (Intel Xeon).", "r²SCAN+rVV10 single point with independent-particle optics (34 atoms, 60 k-points, 30-point k-mesh for the optics, 135 bands, k·p interpolation between the k-points): 14 s on 16 vCPUs (AMD EPYC).", "r²SCAN+rVV10 single point with independent-particle optics (34 atoms, 60 k-points, 1 k-point for the optics, 51 empty bands): 22 s on 16 vCPUs (Intel Xeon).", "Together these used 15 vCPU-minutes."]}}